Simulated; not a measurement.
{"formula": "Ca3Ce2PaN6", "space_group": "C2/m", "property": "magnetic ground state among collinear orders", "method": {"name": "r²SCAN", "program": "our DFT code", "known_error": "On compounds of Ce, Yb and the actinides in our tests, it told rightly whether a magnet has a net moment or is an antiferromagnet in 29 of 41, and gave moments to 30 of 43 that have no magnetic order. Its competing phases and elements may have used any of our builds. Put on one zero, their energies agreed within 0.13 meV per atom in nine of ten, but about one magnetic run in fifty ended in another state."}, "notes": ["The moments are spins alone, and a site's is that within a sphere whose radius is about 0.4 of its atom's shortest bond.", "The values with spin–orbit coupling rest on a further run, with no atom moved and the spins started along c. All the others leave it out.", "The polarisation is averaged over about 0.1 eV.", "Few compounds of Pa have been made, so a missing competing phase is likelier than usual.", "r²SCAN leaves the 4f electron of trivalent Ce at the Fermi level, which can make an insulator a metal. A partly filled 4f shell has several states in r²SCAN, and a calculation can end in one that is up to 0.1 eV per atom above the lowest.", "r²SCAN can give a metal moments that are too large, or that the real one lacks, and can choose the wrong order.", "The moment on Ce is the spin alone, without the orbital moment, which opposes the spin and is usually larger."], "caution": "Some of these results are doubtful; see the notes after them.", "structure": {"cell": {"a": 6.197, "b": 10.731, "c": 6.075, "beta": 109.92}, "sites": [["Ca", "2a", 0, 0, 0], ["Ca", "4g", 0, 0.3341, 0], ["Ce", "4h", 0, 0.1667, 0.5], ["Pa", "2d", 0, 0.5, 0.5], ["N", "4i", 0.2561, 0, 0.719], ["N", "8j", 0.2328, 0.3413, 0.7225]], "relaxed_in": "r²SCAN", "starting_structure": "a calculated one from the Alexandria database"}, "values": {"magnetic_order": "ferromagnetic", "kind_of_order_is_decided_in_this_method": false, "net_moment_μB_per_formula_unit": 1.0, "magnetisation_T": 0.061, "site_moments_μB": {"Ce": 0.47}, "spin_polarisation_at_fermi_level_percent": 100, "whole_band_gap_of_the_insulating_spin_eV": 1.87, "with_spin_orbit": {"sizes_of_spin_moments_μB": {"Ce": 0.46}, "net_spin_moment_μB_per_formula_unit": 0.98}, "without_it_on_the_same_k_points": {"sizes_of_spin_moments_μB": {"Ce": 0.47}, "net_spin_moment_μB_per_formula_unit": 1.0}, "list_of_orders": [{"order": "parallel spins", "energy_meV_per_magnetic_atom": 0}, {"order": "spins opposed in none of the Ce–Ce pairs at 3.58 Å and all at 6.07 Å", "energy_meV_per_magnetic_atom": 1.2}, {"order": "spins opposed in 1/3 of the Ce–Ce pairs at 3.58 Å and 1/4 at 6.07 Å", "energy_meV_per_magnetic_atom": 6.0}, {"order": "spins opposed in 1/3 of the Ce–Ce pairs at 3.58 Å and 3/4 at 6.07 Å", "energy_meV_per_magnetic_atom": 6.2}, {"order": "spins opposed in all of the Ce–Ce pairs at 3.58 Å and half at 6.07 Å", "energy_meV_per_magnetic_atom": 23}]}, "ground_state": {"method": "r²SCAN", "program": "our DFT code", "energy_above_hull_meV_per_atom": 9}, "repeats": [{"of": "relaxation and ground state", "report": ["VASP relaxed Ca₃Ce₂PaN₆ again in r²SCAN, from our DFT code's structure but with its own starting spins, with VASP's own PAW files and energies of the elements. Our DFT code's values are in brackets.", "It has space group C2/m, with a = 6.197 Å (6.197 Å), b = 10.732 Å (10.731 Å), c = 6.076 Å (6.075 Å), β = 109.93° (109.92°), and no atom shifted by more than 0.002 Å within the cell.", "Formation energy: −1.627 eV per atom (−1.620).", "Volume: 15.83 Å³ per atom (15.82).", "Gap: 0.00 eV (0.00).", "Net moment: 1.00 μB per formula unit (1.00).", "Largest site moment: 0.47 μB (0.47).", "Magnetism: undecided, since the lowest states are too close to rank with confidence. One has opposed spins and no net moment, and the results here are for another, which is ferromagnetic, with a net moment of 1.00 μB per formula unit (μ₀M = 0.061 T). The moments within atomic spheres, whose radii are about 0.4 of each atom's shortest bond and so grow with it, are Ce 0.47 μB.", "This is the lowest state found from 14 collinear starts. On the structure relaxed from parallel spins, rougher runs with fewer k-points give the states these energies in meV per Ce, by the share of Ce–Ce pairs that are opposed: parallel, 0; none at 3.58 Å and all at 6.07 Å, +1.0; 1/3 at 3.58 Å and 1/4 at 6.07 Å, +5.6; 1/3 at 3.58 Å and 3/4 at 6.07 Å, +5.7; all at 3.58 Å and half at 6.07 Å, +23. With the full k-points, and relaxed only where that promised a gain, the best other state lies 1.2 meV per Ce higher. The list leaves out further states, from +6.0 up."], "run_times": {"this_calculation": ["VASP, r²SCAN single point, 2 runs (12 atoms, light settings): 5.5 min (3×3×3 k-mesh, spin-polarised) and 12 min (192 k-points) on 4 vCPUs (Intel Xeon).", "VASP, r²SCAN single point, 17 runs (spin-polarised): from 9.7 min (12 atoms, 192 k-points, light settings) to 5.6 h (24 atoms, 96 k-points, light settings) on 16 vCPUs, summing to 21 h.", "The learned potential PET-OMat, finite-difference Hessian to precondition DFT's relaxation (12 atoms): 11 s on 4 vCPUs (AMD EPYC).", "VASP, r²SCAN relaxation (12 atoms, 5×5×5 k-mesh, spin-polarised, 2 steps): 18 min on 16 vCPUs (Intel Xeon).", "VASP, r²SCAN single point with band energies (12 atoms, 294 k-points, bands at 229 k-points, spin-polarised): 30 min on 16 vCPUs (AMD EPYC).", "Together these used 349 vCPU-hours."]}}], "notes_on_the_results": {"notes": ["By their coarse meshes of k-points, the list's energies can be several meV off.", "The magnetic order is undecided, since the lowest states are too close to rank with confidence. One of them has opposed spins and no net moment, and the values are for another.", "This is the lowest state found from 14 collinear starts. The list's distances and energies, per Ce, are from rougher runs with fewer k-points, on the structure relaxed from parallel spins. With the full k-points, and relaxed only where that promised a gain, the best other state lies 1.2 meV per Ce higher. The list leaves out further states, from +6.3 up.", "The ground state's Fermi level lies about 0.2 eV above a gap of about 1.5 eV, with 1 electron between them for every 12 atoms. It is a half-metal, with its gap in the minority spin. DFT can miss strong correlation in the 5f bands of protactinium, so the real states at the Fermi level may be quite different."]}}